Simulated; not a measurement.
{"formula": "K6WP4", "space_group": "P6_3mc", "property": "electric field gradients and quadrupole couplings", "method": {"name": "r²SCAN+rVV10", "program": "dft", "known_error": "In our tests on 74 crystals, 83 quadrupole couplings of various elements lay typically 10% from the measured ones, and within 25% four times in five, though small ones can be far off."}, "notes": ["The gradients are for atoms at rest. Vzz is the tensor's principal value of largest size. A coupling is the size of eQVzz/h, for the isotope's tabulated quadrupole moment Q (Stone, IAEA, INDC(NDS)-0833, 2021). A site's number counts its element's sites in the structure's order.", "Spin–orbit coupling is left out, which can move the gradients at and beside W. In our tests it moved some heavy elements' by next to nothing, and Bi's in Bi₂Se₃ by over half.", "We haven't compared a gradient at W with measurement, so the known error doesn't cover it.", "The remaining notes are on the crystal's structure and ground state.", "The gap in r²SCAN+rVV10 is typically 20 to 30% too narrow, by our tests."], "structure": {"cell": {"a": 9.984, "c": 7.904}, "sites": [["K", "6c", 0.1459, 0.8541, 0], ["K", "6c", 0.468, 0.532, 0.3154], ["W", "2b", "1/3", "2/3", 0.7069], ["P", "2b", "1/3", "2/3", 0.9982], ["P", "6c", 0.2058, 0.7942, 0.6139]], "relaxed_in": "r²SCAN+rVV10", "starting_structure": "a calculated one from the Alexandria database"}, "values": {"sites": {"K1": {"Vzz_1e21_V_per_m2": 1.49, "asymmetry": 0.41, "Vzz_axis": "at 78° to its shortest bond (to P)", "isotope": "39K", "quadrupole_coupling_size_MHz": 2.18, "highest_NQR_line_MHz": 1.12}, "K2": {"Vzz_1e21_V_per_m2": -2.71, "asymmetry": 0.17, "Vzz_axis": "at 40° to its shortest bond (to P)", "isotope": "39K", "quadrupole_coupling_size_MHz": 3.96, "highest_NQR_line_MHz": 1.99}, "W": {"Vzz_1e21_V_per_m2": 1.31, "asymmetry": 0.0}, "P1": {"Vzz_1e21_V_per_m2": -2.51, "asymmetry": 0.0}, "P2": {"Vzz_1e21_V_per_m2": -1.41, "asymmetry": 0.38}}}, "ground_state": {"method": "r²SCAN+rVV10", "program": "dft", "energy_above_hull_meV_per_atom": 0, "magnetic_order": "none"}, "run_times": {"this_property": ["r²SCAN+rVV10 single point with electric field gradients (22 atoms, 80 k-points): 16 s on 16 vCPUs (AMD EPYC)."]}}